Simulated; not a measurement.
{"formula": "La2CrVS6", "space_group": "P2_1/c", "property": "electric field gradients and quadrupole couplings", "method": {"name": "r²SCAN", "program": "dft", "known_error": "In our tests on 74 crystals, none a known magnet or with a U, 83 quadrupole couplings lay typically 10% from the measured ones, but small ones can be far off, and in four salts with nearly degenerate d orbitals Fe's Mössbauer splittings were mostly 1.6 to 3 times too large."}, "notes": ["The gradients are for atoms at rest. Vzz is the tensor's principal value of largest size. A coupling is the size of eQVzz/h, for the isotope's tabulated quadrupole moment Q (Stone, IAEA, INDC(NDS)-0833, 2021). A site's number counts its element's sites in the structure's order.", "The gradients are those of the magnetic state, whose order, uneven filling of the orbitals or slight distortion can give a site a gradient or an asymmetry that the structure's symmetry forbids. Where it makes a site's atoms differ, the largest is given. An NQR line leaves out the hyperfine field of that order, which would split it.", "The remaining notes are on the crystal's structure and ground state.", "r²SCAN can choose the wrong magnetic order, or give one to a crystal that really has none."], "caution": "The crystal's structure or ground state is in some doubt; see the notes after the results.", "structure": {"cell": {"a": 6.391, "b": 6.988, "c": 11.242, "beta": 124.45}, "sites": [["La", "4e", 0.215, 0.0914, 0.7491], ["Cr", "2a", 0, 0, 0], ["V", "2d", 0.5, 0, 0.5], ["S", "4e", 0.1366, 0.1954, 0.4518], ["S", "4e", 0.2687, 0.6909, 0.4545], ["S", "4e", 0.3478, 0.0171, 0.2497]], "relaxed_in": "r²SCAN", "starting_structure": "a calculated one from the Alexandria database"}, "values": {"sites": {"La": {"Vzz_1e21_V_per_m2": -5.89, "asymmetry": 0.62, "isotope": "139La", "quadrupole_coupling_size_MHz": 29.3, "highest_NQR_line_MHz": 6.03}, "Cr": {"Vzz_1e21_V_per_m2": 2.06, "asymmetry": 0.41, "isotope": "53Cr", "quadrupole_coupling_size_MHz": 7.48, "highest_NQR_line_MHz": 3.84}, "V": {"Vzz_1e21_V_per_m2": 5.01, "asymmetry": 0.35, "Vzz_axis": "at 59° to its shortest bond (to S)", "isotope": "51V", "quadrupole_coupling_size_MHz": 6.3, "highest_NQR_line_MHz": 1.33}, "S1": {"Vzz_1e21_V_per_m2": 5.92, "asymmetry": 0.45, "isotope": "33S", "quadrupole_coupling_size_MHz": 9.93, "highest_NQR_line_MHz": 5.13}, "S2": {"Vzz_1e21_V_per_m2": 5.8, "asymmetry": 0.35, "isotope": "33S", "quadrupole_coupling_size_MHz": 9.73, "highest_NQR_line_MHz": 4.97}, "S3": {"Vzz_1e21_V_per_m2": 4.7, "asymmetry": 0.27, "isotope": "33S", "quadrupole_coupling_size_MHz": 7.88, "highest_NQR_line_MHz": 3.99}}}, "ground_state": {"method": "r²SCAN", "program": "dft", "energy_above_hull_meV_per_atom": 19, "magnetic_order": "ferromagnetic"}, "notes_on_the_results": {"notes": ["By Löwdin's projections, V's d orbitals hold 3.60 electrons, and dxy + dx²−y² − (dxz + dyz)/2 − dz² is +0.37, with z along the axis of Vzz. These counts move charge from anions to cations, so they compare only between sites with like neighbours, and to about 0.03 electron. A positive imbalance makes Vzz more positive, but uneven p orbitals, which aren't counted, often outweigh it.", "The remaining notes are on the crystal's structure and ground state.", "Without a U, the gap in r²SCAN of a compound with moments on an open d shell can be several times too narrow."]}, "run_times": {"this_property": ["r²SCAN single point with electric field gradients (20 atoms, 128 k-points, spin-polarised): 59 s on 16 vCPUs (AMD EPYC).", "r²SCAN single point (20 atoms, 128 k-points, spin-polarised): 75 s on 16 vCPUs (AMD EPYC).", "Together these used 36 vCPU-minutes."]}}